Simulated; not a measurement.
{"formula": "Ti5CuGa3", "space_group": "P6_3/mcm", "property": "altermagnetism and spin splitting", "method": {"name": "r²SCAN", "program": "dft", "known_error": "Its classing of a given order agreed with a second analysis for all 137 antiferromagnets in our tests, so it is as sure as the calculated order and structure."}, "notes": ["The remaining notes are on the crystal's structure and ground state.", "r²SCAN can give a metal moments that are too large, or that the real one lacks, and can choose the wrong order."], "caution": "The crystal's structure or ground state is in some doubt; see the notes after the results.", "values": {"is_altermagnet": false, "largest_spin_moment_within_a_sphere_μB": 0.52}, "structure": {"cell": {"a": 7.779, "c": 5.35}, "sites": [["Ti", "4d", "1/3", "2/3", 0], ["Ti", "6g", 0.2977, 0, 0.25], ["Cu", "2b", 0, 0, 0], ["Ga", "6g", 0.636, 0, 0.25]], "relaxed_in": "r²SCAN", "starting_structure": "a calculated one from the Alexandria database"}, "ground_state": {"method": "r²SCAN", "program": "dft", "energy_above_hull_meV_per_atom": 43, "magnetic_order": "antiferromagnetic", "kind_of_order_is_decided_in_this_method": false}, "notes_on_the_results": {"notes": ["In the calculated order, spins are parallel out to 2.68 Å, and opposed in all of the Ti1–Ti1 pairs at 4.49 Å and in all at 5.23 Å. An element's sites are numbered as they come in the structure. The real crystal's pattern can be another.", "It isn't an altermagnet, since an inversion takes one spin's atoms to the other's, which makes the two spins' bands the same at every k-point. None of the orders that were searched is one.", "The remaining notes are on the crystal's structure and ground state.", "The magnetic order is undecided, since the lowest states are too close to rank with confidence."]}}